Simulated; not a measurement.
{"material": "amorphous Hf₅₈La₃₅Y₇ oxide", "family": "amorphous high-κ oxides", "design": {"base": "Hf", "second": "La", "second_percent": 35, "third": "Y", "third_percent": 7, "fourth": null, "fourth_percent": 0, "nitrogen": 0}, "nominal_atomic_percent": {"Hf": 20.79, "La": 12.54, "O": 64.16, "Y": 2.51}, "method": "One cell of this glass, which learned potentials quenched from the melt and DFT then relaxed. One cell's values scatter about the glass's. Springs kept the hot anions from pairing. So fast a quench leaves more disorder than a real glass has, and the composition may really crystallise or unmix. VASP then calculated the cells in r²SCAN+rVV10 at one k-point, without spin. A cell counts as relaxed if no force is over 0.15 eV/Å. A learned potential proposes how the ions follow a strain or a field, and directions in which it slides are pinned. That can leave one cell's modulus a fifth too high. The moduli are Voigt's averages, an upper bound. Neighbours are counted within 1.32 times the cation's usual distance to its three nearest anions, and their means are over the cations. The mean bond length averages each kind of bond's median. The formation energy is from the elements' crystals and molecules, whose runs had their own cutoff and k-meshes, with no correction. The electrons' responses are plain r²SCAN's. The spectrum is of independent electrons on a finer mesh, with the empty bands raised by HSE06's shift. Tauc's line is fitted where α is 30,000 to 200,000 per cm, and no gap is given where it ends well below the cells' lowest transitions. The index is at 633 nm, from ε∞ in a finite field, with that spectrum's dispersion.", "check_against_measurements": {"summary": "Against measurements on dense films and bulk glasses of oxides and oxynitrides, this method's mean error, and its root-mean-square error in a change, were: density 1% low and 5% (45 cases); Young's modulus 18% low and 21% (29 cases); index 1% high and 3% (34 cases); dielectric constant κ 3% low and 37% (76 cases); Tauc gap 13% low and 23% (31 cases, and 1 with no value). Over amorphous materials of all sorts, they were 1% high and 2% for 50 bond lengths, and 1% high and 13% for 53 coordination numbers. No formation energy or thermal conductivity was compared.", "properties": {"density": {"bar": "met", "least_change_taken_as_resolved": "12%"}, "Young's modulus": {"bar": "missed, with an error in a change of 21% (23% among films), against a bar of 11% and 64% for predicting no change", "least_change_taken_as_resolved": "26%"}, "refractive index": {"bar": "missed, with an error in a change of 4.1% among films, against a bar of 3.5% and 19% for predicting no change", "least_change_taken_as_resolved": "7%"}, "dielectric constant κ": {"bar": "missed, with an error in a change of 37% (45% among films), against a bar of 15% and 90% for predicting no change", "least_change_taken_as_resolved": "57%"}, "Tauc gap": {"bar": "missed, with an error in a change of 23%, against a bar of 9% and 39% for predicting no change", "least_change_taken_as_resolved": "26%"}, "mean bond length": {"bar": "missed, with an error in a change of 2.7% among films, against a bar of 2% and 22% for predicting no change", "least_change_taken_as_resolved": "4%"}, "mean coordination number": {"bar": "missed, with an error in a change of 13% (15% among films), against a bar of 10% and 69% for predicting no change", "least_change_taken_as_resolved": "17%"}}}, "known_limit": "In the comparison with measurements, five of nine films with much La or Zr had a calculated κ of 1.6 to 1.8 times the measured one, though two of LaLuO₃ had a third too little. So a rise in κ that comes from adding either may not be real.", "atoms_in_the_cell": {"Hf": 21, "La": 12, "O": 63, "Y": 2}, "density_g_per_cm3": 7.915, "youngs_modulus_gpa": 104.063, "mean_coordination": 6.429, "mean_bond_length_angstrom": 2.268, "formation_energy_ev_per_atom": -3.741, "static_dielectric_constant": 21.668, "refractive_index": 2.061, "tauc_gap_ev": 5.349, "bulk_modulus_gpa": 105.536, "shear_modulus_gpa": 38.956, "electronic_dielectric_constant": 4.126, "hse06_gap_between_levels_at_gamma_ev": 5.28, "failures": [], "structure_from_the_learned_potential": {"cubic_cell_side_angstrom": 11.16, "positions_angstrom": {"Hf": [[9.281, 8.483, 1.296], [3.262, 8.497, 0.985], [7.844, 10.176, 9.65], [3.276, 2.604, 10.916], [2.377, 3.089, 7.589], [0.785, 4.334, 4.144], [7.212, 4.523, 8.324], [8.097, 3.764, 5.268], [10.236, 1.316, 2.891], [7.019, 1.064, 4.183], [3.025, 6.551, 3.684], [10.361, 4.822, 8.959], [8.625, 2.248, 10.766], [9.31, 6.381, 6.112], [3.755, 6.027, 9.915], [8.828, 4.767, 2.365], [1.519, 10.726, 6.976], [4.209, 9.282, 9.009], [4.633, 3.367, 5.195], [7.912, 9.294, 4.095], [6.214, 6.706, 3.329]], "La": [[6.997, 6.676, 10.939], [6.156, 1.194, 7.594], [0.56, 9.067, 4.292], [2.534, 0.915, 3.225], [5.588, 3.386, 1.864], [0.766, 0.226, 11.04], [5.347, 6.693, 6.723], [1.78, 6.41, 6.888], [4.715, 9.807, 5.413], [10.272, 1.938, 7.241], [0.211, 8.325, 9.255], [5.868, 10.825, 1.141]], "O": [[2.151, 5.014, 2.739], [6.396, 7.961, 4.887], [8.484, 5.371, 9.645], [6.318, 4.115, 6.49], [5.717, 5.727, 9.129], [9.474, 6.539, 1.249], [7.137, 2.75, 9.246], [10.789, 9.169, 0.2], [6.641, 1.44, 2.23], [5.304, 1.127, 5.36], [10.132, 1.597, 0.933], [2.546, 4.192, 5.59], [7.408, 10.426, 5.768], [9.295, 8.249, 5.444], [8.908, 2.988, 3.476], [8.932, 4.097, 7.254], [10.081, 2.827, 9.539], [0.351, 10.773, 8.719], [3.453, 7.555, 5.411], [6.442, 3.182, 4.152], [3.323, 7.486, 8.466], [8.112, 3.64, 0.869], [7.634, 6.354, 7.076], [5.868, 10.484, 9.508], [1.858, 7.842, 2.421], [2.937, 4.888, 8.521], [7.732, 8.853, 0.027], [10.155, 4.733, 5.155], [0.171, 5.899, 10.244], [2.317, 2.029, 9.332], [6.207, 10.388, 3.512], [2.39, 10.445, 5.032], [2.048, 1.829, 1.024], [4.267, 2.665, 7.114], [1.392, 1.58, 6.731], [4.813, 7.914, 10.754], [9.114, 8.861, 8.769], [8.767, 0.1, 3.578], [10.566, 6.489, 7.646], [3.923, 2.739, 3.445], [10.839, 10.939, 5.879], [8.425, 0.365, 8.255], [4.024, 4.44, 0.067], [4.471, 7.385, 2.441], [0.489, 11.068, 2.591], [2.433, 6.83, 0.028], [2.651, 9.602, 10.483], [8.018, 0.369, 11.064], [7.396, 8.146, 2.436], [10.807, 4.623, 2.419], [6.782, 5.522, 1.786], [5.458, 8.794, 7.459], [3.675, 10.246, 1.897], [7.967, 5.625, 4.139], [4.824, 5.437, 4.307], [8.119, 1.869, 5.877], [0.933, 8.719, 6.932], [9.765, 8.963, 3.089], [1.069, 6.476, 4.659], [0.517, 3.99, 7.655], [3.445, 10.567, 7.674], [0.552, 2.353, 3.888], [4.869, 1.636, 0.208]], "Y": [[9.262, 9.941, 6.88], [0.745, 6.091, 1.213]]}}, "structure_relaxed_by_dft": {"cubic_cell_side_angstrom": 11.147, "positions_angstrom": {"Hf": [[9.255, 8.477, 1.298], [3.246, 8.49, 0.99], [7.838, 10.153, 9.632], [3.256, 2.642, 10.882], [2.377, 3.081, 7.584], [0.779, 4.319, 4.127], [7.187, 4.518, 8.316], [8.081, 3.762, 5.263], [10.222, 1.312, 2.884], [7.027, 1.075, 4.163], [3.039, 6.527, 3.681], [10.333, 4.817, 8.941], [8.603, 2.237, 10.747], [9.306, 6.358, 6.096], [3.743, 6.033, 9.913], [8.808, 4.751, 2.352], [1.525, 10.724, 6.946], [4.192, 9.281, 8.996], [4.633, 3.339, 5.21], [7.923, 9.289, 4.114], [6.212, 6.714, 3.331]], "La": [[6.986, 6.654, 10.944], [6.162, 1.168, 7.586], [0.569, 9.022, 4.292], [2.516, 0.905, 3.192], [5.563, 3.395, 1.874], [0.74, 0.271, 10.995], [5.354, 6.688, 6.71], [1.769, 6.388, 6.88], [4.707, 9.802, 5.39], [10.265, 1.93, 7.227], [0.283, 8.299, 9.287], [5.873, 10.808, 1.141]], "O": [[2.151, 5.008, 2.725], [6.396, 7.957, 4.895], [8.458, 5.361, 9.635], [6.301, 4.103, 6.483], [5.697, 5.728, 9.112], [9.445, 6.526, 1.245], [7.121, 2.735, 9.23], [10.786, 9.143, 0.214], [6.651, 1.445, 2.213], [5.308, 1.146, 5.349], [10.114, 1.618, 0.93], [2.567, 4.197, 5.603], [7.436, 10.413, 5.783], [9.305, 8.227, 5.441], [8.883, 2.968, 3.462], [8.917, 4.117, 7.243], [10.065, 2.819, 9.529], [0.327, 10.798, 8.668], [3.434, 7.552, 5.397], [6.436, 3.186, 4.146], [3.298, 7.48, 8.452], [8.087, 3.641, 0.849], [7.629, 6.34, 7.071], [5.854, 10.478, 9.498], [1.856, 7.832, 2.429], [2.928, 4.859, 8.55], [7.694, 8.846, 0.038], [10.154, 4.688, 5.152], [0.165, 5.867, 10.244], [2.297, 2.005, 9.315], [6.201, 10.382, 3.524], [2.393, 10.427, 5.013], [2.031, 1.859, 1.002], [4.271, 2.641, 7.132], [1.395, 1.583, 6.701], [4.794, 7.921, 10.744], [9.139, 8.836, 8.809], [8.751, 0.085, 3.541], [10.558, 6.476, 7.638], [3.911, 2.722, 3.456], [10.831, 10.929, 5.832], [8.45, 0.355, 8.256], [4.031, 4.473, 0.096], [4.469, 7.381, 2.432], [0.474, 11.051, 2.556], [2.391, 6.857, 0.005], [2.617, 9.59, 10.449], [8.032, 0.347, 11.056], [7.389, 8.151, 2.439], [10.789, 4.613, 2.422], [6.772, 5.509, 1.803], [5.451, 8.792, 7.457], [3.672, 10.24, 1.883], [7.977, 5.629, 4.138], [4.831, 5.435, 4.297], [8.134, 1.865, 5.859], [0.902, 8.719, 6.925], [9.761, 8.942, 3.091], [1.058, 6.448, 4.649], [0.522, 3.986, 7.65], [3.448, 10.565, 7.649], [0.548, 2.342, 3.886], [4.831, 1.659, 0.223]], "Y": [[9.316, 9.893, 6.904], [0.728, 6.101, 1.223]]}}, "run_times": ["melt and quench on the learned potential PET-MAD-S 1.6 (with VASP's single points, to correct its pressure), 6 runs (98 to 103 atoms): 11,601 to 18,518 s each on 4 vCPUs (AMD EPYC, Intel Xeon).", "r²SCAN+rVV10 relaxation in VASP, 6 runs (98 to 103 atoms): 521 to 3,084 s each on 16 vCPUs (AMD EPYC, Intel Xeon).", "r²SCAN response to a field in VASP, 4 runs (98 to 103 atoms): 2,465 to 4,354 s each on 16 vCPUs (AMD EPYC, Intel Xeon).", "r²SCAN+rVV10 force constants in VASP, 4 runs (98 to 103 atoms): 868 to 1,456 s each on 16 vCPUs (AMD EPYC, Intel Xeon).", "r²SCAN+rVV10 elastic constants in VASP, 6 runs (98 to 103 atoms): 1,735 to 5,189 s each on 16 vCPUs (AMD EPYC, Intel Xeon).", "HSE06 levels in VASP, 4 runs (98 to 103 atoms): 354 to 685 s each on 16 vCPUs (AMD EPYC, Intel Xeon).", "r²SCAN optical spectrum in VASP, 4 runs (98 to 103 atoms): 773 to 1,609 s each on 16 vCPUs (AMD EPYC, Intel Xeon).", "r²SCAN response to a field in VASP (again, by damped steps, as the Born charges had missed their sum rule) (103 atoms): 2,799 s on 16 vCPUs (Intel Xeon)."]}